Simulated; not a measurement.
{"formula": "In2Cr2F7", "space_group": "Cmmm", "property": "band gap", "method": {"name": "HSE06, without phonons or spin–orbit coupling", "program": "dft", "known_error": "In our tests HSE06 left no gap in two magnets that are measured to have one of about 1 eV or more."}, "notes": ["The calculation keeps the crystal's symmetry, so it could miss a gap that needs orbitals or charges to order, or atoms to pair.", "The remaining notes are on the crystal's structure and ground state.", "r²SCAN+U can choose the wrong magnetic order, or give one to a crystal that really has none."], "caution": "The crystal's structure or ground state is in some doubt; see the notes after the results.", "values": {"band_gap_eV": 0.0, "sizes_of_the_largest_moments_within_atomic_spheres_μB": {"Cr": 3.23}}, "structure": {"cell": {"a": 6.42, "b": 8.757, "c": 5.478}, "sites": [["In", "4g", 0.2752, 0, 0], ["Cr", "4j", 0, 0.2437, 0.5], ["F", "2c", 0.5, 0, 0.5], ["F", "4k", 0, 0, 0.244], ["F", "8m", 0.25, 0.25, 0.2644]], "relaxed_in": "r²SCAN+U (U = 1 eV on Cr)", "starting_structure": "a calculated one from the Alexandria database"}, "ground_state": {"method": "r²SCAN+U", "program": "dft", "energy_above_hull_meV_per_atom": 197, "band_gap_eV": 0.0, "magnetic_order": "antiferromagnetic"}, "notes_on_the_results": {"notes": ["The remaining notes are on the crystal's structure and ground state.", "The crystal comes out as a metal with its U, which suits insulators: a U favours moments, and an order of charges or orbitals that would open a gap can be missed."]}, "run_times": {"this_property": ["HSE06 single point with band energies (22 atoms, 63 k-points, bands at 8 k-points, spin-polarised): 85 s on 16 vCPUs (AMD EPYC).", "HSE06 single point with band energies (22 atoms, 63 k-points, bands at 8 k-points, spin-polarised): 38 s on 32 vCPUs (AMD EPYC).", "PBEsol+U single point, 2 runs (22 atoms, 12 k-points, spin-polarised): 8 to 10 s each on 4 vCPUs (AMD EPYC).", "PBEsol+U search for the lowest filling of the orbitals (22 atoms, 12 k-points, spin-polarised, light settings): 35 s on 4 vCPUs (AMD EPYC).", "Together these used 46 vCPU-minutes."]}}